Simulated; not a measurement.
{"formula": "ZnSiO3", "space_group": "R-3", "property": "large polarons", "method": {"name": "r²SCAN, by Fröhlich's model and Feynman's solution of it, from the band masses, the Born charges and the vibrations at Γ", "program": "dft", "known_error": "In our tests on six simple semiconductors and halides, the electrons' coupling lay within 20% of the value that follows from measurements in five (listed by Devreese, arXiv:cond-mat/0004497) and was half of it in CuCl (whose measured phonon we took from memory), and holes, edges of d or f bands and compounds of Pb, Bi or Po weren't tested."}, "notes": ["Masses are in electron masses, at the polar phonons' energy from each band edge, and α is the Fröhlich coupling. The model leaves out short-range forces, which can trap a carrier whatever its α.", "Here k is in the reciprocal vectors of the cell that is given.", "The remaining notes are on the crystal's structure and ground state.", "The gap in r²SCAN is typically 20 to 30% too narrow, by our tests."], "values": {"electron_frohlich_coupling": 1.61, "electron_polaron_binding_meV": 136, "electron_polaron_mass_m_e": 0.51, "hole_frohlich_coupling": 5.92, "hole_polaron_binding_meV": null, "hole_polaron_mass_m_e": null, "mean_longitudinal_polar_phonon_meV": 83}, "structure": {"cell": {"a": 4.748, "c": 13.774}, "sites": [["Zn", "6c", 0, 0, 0.132], ["Si", "6c", 0, 0, 0.3397], ["O", "18f", 0.0091, 0.3816, 0.9281]], "relaxed_in": "r²SCAN", "starting_structure": "a calculated one from the Open Quantum Materials Database"}, "ground_state": {"method": "r²SCAN", "program": "dft", "energy_above_hull_meV_per_atom": 115, "magnetic_order": "none"}, "notes_on_the_results": {"notes": ["ε∞ is 3.54 and ε₀ is 12.5, and 1/ε∞ − 1/ε₀, as a mean over directions, is 0.201. The longitudinal polar modes that screen most lie between 34 and 113 meV. One mean stands for them only roughly.", "Electrons, at Γ: the conductivity mass is 0.37, and α uses ⟨√m⟩² = 0.37. Summed over the polar modes, α is 1.61, and with a mean phonon of 83 meV the length √(ħ/2mω) is 11.2 Å. The polaron is bound by 136 meV, and its mass is 0.51.", "Holes, at a point near k = (0.17, 0.07, 0.17): the conductivity mass is 4.1, and α uses ⟨√m⟩² = 5.1. Summed over the polar modes, α is 5.92, and with a mean phonon of 83 meV the length √(ħ/2mω) is 3.0 Å. The polaron is bound by 551 meV, and its mass is 32. With the band's anisotropy, the coupling adds to the polaron's mass, to first order, as α = 6.67 would in a round band. By direction and band, the masses run from about 2.2 to 16 or more, so one mass stands for them only roughly. The polaron's binding and mass count as no value, since so strongly coupled a carrier may well trap itself and hop, which a large polaron's model doesn't describe.", "Each band within 0.12 eV of an edge is calculated out to 0.4 Å⁻¹ from it, and interpolated smoothly between the calculated directions. The conductivity mass is from the carriers' mean squared speed in those bands, by Boltzmann's weights. Their kT is set to two fifths of the phonons' energy, so that a parabolic band's current would be carried at that energy.", "For the coupling and the range of masses, a band is taken as a parabola in each direction, which understates α and the polaron's mass where it flattens further out. Where it doesn't reach the phonons' energy, the parabola is fitted where it comes nearest to that, and is rough. In the coupling, a split-off band counts by its Boltzmann factor at 300 K, or is left out if it's over 0.04 eV away and flat in some direction. A polaron's mass is the conductivity mass times the factor that Feynman's whole solution gives for the ellipsoid that best fits its band.", "The remaining notes are on the crystal's structure and ground state.", "Another structure of this formula, a measured one (COD 2106565) in space group C2/c, lies 88 meV per atom below the crystal."]}, "run_times": {"this_property": ["r²SCAN DFPT Γ-point phonons, permittivity and Born charges with their ground state (10 atoms, 100 k-points, further k-points of its own for the field's response): 17 s on 16 vCPUs (AMD EPYC).", "r²SCAN single point with band energies, 2 runs (10 atoms, 100 k-points): 5 s (bands at 1 k-point) and 7 s (bands at 77 k-points) on 4 vCPUs (AMD EPYC).", "r²SCAN single point with band energies (10 atoms, 100 k-points, bands at 393 k-points): 7 s on 16 vCPUs (AMD EPYC).", "Together these used 7.2 vCPU-minutes."]}}